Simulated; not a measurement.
{"formula": "YSc2In9", "space_group": "P4/mmm", "property": "optical response and colour of a metal", "method": {"name": "r²SCAN", "program": "dft", "known_error": "In our tests on 21 metals, its reflectance near 633 nm missed the measured one by 4 percentage points in the median, but by 19 to 28 in copper, TiN and AuAl₂, and in an earlier test by 38 in VN."}, "notes": ["The spectrum is that of independent particles, without local fields or spin–orbit coupling. The free electrons' damping isn't calculated, but taken as 0.1 eV. The transitions between bands are smeared by 0.1 eV, and their lifetimes, which would smooth peaks and dips, are left out.", "A reflectance is a flat surface's at normal incidence, and the colour is that of its mirror reflection in daylight. They and ε are means over polarisations. The film is free-standing and has that mean ε, and the sunlight is AM1.5G. The sphere is far smaller than the wavelength, and a value for a range is a mean over photon energy.", "The lowest plasmon is taken as the first energy at which ε₁ rises through zero with an ε₂ under 2, or under 5 if that zero is sharp. The strongest peak of energy loss can lie far higher. Over 8 eV ε₁ often grazes zero, so the plasmon can be many eV wide, and another zero could have counted. Its energy hasn't been tested against measurement."], "structure": {"cell": {"a": 4.534, "c": 13.617}, "sites": [["Y", "1a", 0, 0, 0], ["Sc", "2g", 0, 0, 0.3368], ["In", "1c", 0.5, 0.5, 0], ["In", "2e", 0, 0.5, 0.5], ["In", "2h", 0.5, 0.5, 0.3356], ["In", "4i", 0, 0.5, 0.1734]], "relaxed_in": "r²SCAN", "starting_structure": "a calculated one from the Alexandria database"}, "values": {"unscreened_plasma_energy_of_free_electrons_eV": 5.77, "polarisation_of_plasmon_and_onset": "none, as they are those of the mean ε", "lowest_plasmon_eV": 12.19, "interband_onset_eV": null, "reflectance_percent": {"450 nm": 62, "550 nm": 71, "633 nm": 72, "650 nm": 72}, "permittivity_at_633_nm": {"ε1": -17, "ε2": 29}, "interband_ε2": {"0.5 eV": 45, "0.75 eV": 21, "1 eV": 41, "1.25 eV": 43, "1.5 eV": 40, "2 eV": 27, "3 eV": 13, "5 eV": 6.9}, "plasmonic_quality_−ε1/ε2_at_633_nm": 0.6, "colour_CIELAB": {"L*": 87, "a*": -1, "b*": 6, "C*": 6}, "sunlight_absorbed_by_an_opaque_piece_percent": 30, "daylight_through_a_10_nm_film_percent": 18, "width_of_hyperbolic_range_eV": 0.0, "absorption_of_a_small_sphere_in_water_um2_per_um3": {"400 to 700 nm": 14, "700 to 1350 nm": 3.4}, "mean_interband_ε2_from_800_to_2500_nm": 36}, "ground_state": {"method": "r²SCAN", "program": "dft", "energy_above_hull_meV_per_atom": 2, "magnetic_order": "none"}, "notes_on_the_results": {"notes": ["With the transitions between bands, the lowest plasmon lies at 12.19 eV, where the mean ε₁ rises through zero and ε₂, with the free electrons' part, is 0.13.", "Up to 8 eV, the mean ε₂ of the transitions between bands has a local peak of 45 at 1.2 eV. It is already over 1 at 0.3 eV, the lowest energy that is looked at, so no onset is given. A clear window, in which it stays under 1 just above the plasmon, is looked for only where the plasmon lies under 5 eV.", "The absorption of a small sphere of it in water has no strong, clear peak between 0.5 and 5 eV, but rises to 61 μm² per μm³ by 5 eV. The sphere's plasmon needs ε₁ near −3.5 and a small ε₂."]}, "run_times": {"this_property": ["r²SCAN single point with independent-particle optics (12 atoms, 200 k-points, 172 bands, k·p interpolation between the k-points): 2.1 min on 4 vCPUs (AMD EPYC)."]}}